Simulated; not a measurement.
{"formula": "BaTiO3", "space_group": "C222_1", "property": "point defect", "of": {"defect": "Cl on O's site", "site": ["O", "4b", 0, 0.5208, 0.25]}, "method": {"name": "DD-RSH-CAM supercell at one k-point, with the atoms held where r²SCAN left them after a search in PBEsol, and corrected for its size", "program": "Our DFT code for the hybrid's energies, with VASP 6.6.1 for the search and the defect's orbitals, our DFT code for the band gap and the permittivities, and pydefect 0.10.1 for the correction", "known_error": "Seventeen donors' levels were 0.19 eV from measured ones on average, but the six deeper than 0.1 eV were 0.4 off and the worst 1.7. Those checks against measurement, and any on this hybrid's levels in the notes, took its energies from VASP, and weren't repeated with our DFT code's, which are used here."}, "notes": ["Only the nearest neighbours are listed, so longer bonds may be left out.", "The remaining notes are on the crystal's structure and ground state.", "The crystal lies 6 meV per atom above another structure of this formula, a measured one (COD 9016624) in space group R3m.", "A real form can lie above another if it is made at high pressure or temperature. DFT can also misrank two forms, as r²SCAN puts rutile above anatase, and hcp Co above bcc.", "The gap in r²SCAN is typically 20 to 30% too narrow, by our tests."], "caution": "Some of these results are doubtful; see the notes after them.", "structure": {"cell": {"a": 5.764, "b": 9.914, "c": 13.987}, "sites": [["Ba", "4b", 0, 0.0009, 0.25], ["Ba", "8c", 0.0146, 0.3343, 0.0966], ["Ti", "4a", 0.0271, 0, 0], ["Ti", "8c", 0.0237, 0.3314, 0.8461], ["O", "4b", 0, 0.5208, 0.25], ["O", "8c", 0.0004, 0.1644, 0.9196], ["O", "8c", 0.2244, 0.2557, 0.7532], ["O", "8c", 0.2473, 0.0822, 0.0806], ["O", "8c", 0.2489, 0.0844, 0.4191]], "relaxed_in": "r²SCAN", "starting_structure": "a calculated one from the Materials Project"}, "values": {"host_band_gap_eV": 4.65, "stable_charges": [1, 0], "further_charges_may_be_stable": true, "transition_levels": [{"charges": "+1/0", "above_valence_band_eV": 4.13, "below_conduction_band_eV": 0.52}]}, "ground_state": {"method": "r²SCAN", "program": "our DFT code", "energy_above_hull_meV_per_atom": 6, "magnetic_order": "none"}, "notes_on_the_results": {"notes": ["Charges from +1 to −1 were calculated, in a supercell of 90 atoms whose images lie 9.9 Å apart. There, at one mean-value k-point, away from Γ, VASP relaxed nine defect structures with PBEsol, and then, with r²SCAN, the best at each charge that the defect held. A relaxation stops, often at its first step in the second functional, once it is predicted to gain under 4 meV more in the first or 8 meV in the second, and that gain is counted. One that runs out of steps may have up to 50 meV left. The size correction (after Kumagai and Oba) uses a static permittivity taken as 29 to over 200 by axis. In our DFT code's perturbation theory with r²SCAN a polar vibration is too near zero in frequency to fix the permittivity, and that vibration is taken as real and very soft. Of three sites it is on the one that is lowest at a charge of +1, by 0.46 and 0.56 eV in PBEsol. Its other charges were started only there, and on another site its levels may differ. Of the five sites that O has, only three were calculated.", "VASP then ran DD-RSH-CAM on two of the defect's structures and on the perfect cell, with the atoms held. Those are the states that were stable in r²SCAN or might become so, and the hybrid hasn't tested any other charge. The valence-band top is the perfect cell's highest level, moved by r²SCAN's step from its k-point to the true top, and the gap of 4.6 eV is DD-RSH-CAM's by our DFT code. DD-RSH-CAM's share of exact exchange falls from 100% at short range to 19% at long range, which is the inverse of the crystal's electronic permittivity, and is half way between at 0.3 Å. Where a band edge is made of d levels whose shell isn't full, DD-RSH-CAM's gap can be far too wide: by 1 to 3 eV in the monoxides from MnO to NiO (Liu et al., 2020, J. Phys.: Condens. Matter 32, 015502). In our tests it is 0.7 eV too wide in TiO₂, whose shell is empty, and in LiCoO₂, whose cobalt has no moment, it is 6.5 eV where HSE06 gives 4.2. Our DFT code then ran each of VASP's DD-RSH-CAM supercells again, with its own PAW files, starting from VASP's spins, and sought no other spin. The hybrid's energies and forces, the potentials for its size corrections and the perfect cell's levels are all our DFT code's. VASP's runs give only the shapes and heights of the defect's orbitals, which decide whether a state counts, and the atoms' shares of the spin.", "As the Fermi level rises through the gap, the defect's charge goes from +1 to 0. (+1/0) lies 4.13 eV above the valence-band top and 0.52 eV below the conduction-band bottom. No negative state was found to be stable in the gap (but no starting structure put a second electron into the first one's distortion).", "Counting from the valence-band top, the study from r²SCAN's energies, in HSE06's gap of 3.6 eV, has (+1/0) at 3.39 eV. That puts (+1/0) 0.21 eV below HSE06's conduction-band bottom. That study's energy at a charge of 0 isn't plain r²SCAN's, whose self-interaction tends to spread a carrier. The trapped electron's energy is taken from its orbital, as calculated in the same structure without that carrier. Not all of that study's levels are settled. That study's figures are by VASP.", "At a charge of +1, it has 2 Ti at 2.49 Å, 4 Ba at 2.81 to 3.00 Å and 8 O at 2.85 to 3.01 Å, where O had 2 Ti at 1.99 Å, 6 O at 2.57 to 2.85 Å and 4 Ba at 2.83 to 2.89 Å, and lies 0.4 Å off the site. At a charge of 0, with one unpaired electron and 77% of the atoms' spin on one Ti, it has 2 Ti at 2.49 Å, 4 Ba at 2.83 to 3.01 Å and 8 O at 2.84 to 3.01 Å, where O had 2 Ti at 1.99 Å, 6 O at 2.57 to 2.85 Å and 4 Ba at 2.83 to 2.89 Å, and lies 0.4 Å off the site.", "At a charge of 0, DD-RSH-CAM leaves a force of 2.1 eV/Å, net of any in the perfect cell, on an atom, so that state might gain up to some tenths of an eV by relaxing.", "At a charge of −1 the extra electrons spread widely from each of the search's usual starting structures that settled in PBEsol, whose conduction band lies too low. So two distorted starting structures were relaxed again at a k-point where that band lies 0.19 eV higher. None gave a settled structure with those electrons localised in the gap. A DX centre isn't ruled out."]}, "run_times": {"this_property": ["Our DFT code, r²SCAN DFPT permittivity and Born charges with their ground state (30 atoms, 48 k-points, further k-points of its own for the field's response): 50 s on 16 vCPUs (AMD EPYC).", "Our DFT code, RPA@r²SCAN dielectric matrix at one q-point with its ground state (30 atoms, 3 k-points, 1,667 empty bands, 150 eV screening cutoff): 82 s on 16 vCPUs (AMD EPYC).", "Our DFT code, DD-RSH-CAM single point (30 atoms, 32 k-points): 3.5 min on 16 vCPUs (AMD EPYC).", "Our DFT code, r²SCAN single point (30 atoms, 24 k-points): 22 s on 4 vCPUs (AMD EPYC).", "Our DFT code, HSE06 single point (30 atoms, 32 k-points): 3.1 min on 16 vCPUs (AMD EPYC).", "Our DFT code, r²SCAN single point with band energies (30 atoms, 75 k-points, bands at 4 k-points): 14 s on 16 vCPUs (AMD EPYC).", "Our DFT code, r²SCAN DFPT Γ-point phonons, permittivity and Born charges with their ground state (30 atoms, 48 k-points, further k-points of its own for the field's response): 2.5 min on 16 vCPUs (AMD EPYC).", "Our DFT code, r²SCAN DFPT Γ-point phonons with their ground state (30 atoms, 192 k-points): 8.7 min on 16 vCPUs (AMD EPYC).", "pydefect, finite-size charge corrections, 13 runs: 2 to 4 s each on 4 vCPUs, summing to 41 s.", "Our DFT code, DD-RSH-CAM single point of a supercell, 3 runs (90 atoms, 1 k-point): from 11 min to 66 min (spin-polarised) on 4 vCPUs (Intel Xeon), summing to 1.8 h.", "Its runs, timed or not, include those on the perfect crystal, and the semilocal search for the defect's structures."]}}